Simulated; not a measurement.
{"material": "amorphous Al₂SiO₅", "defect": "As in place of Al", "method": "These results are calculated by density functional theory, in the hybrid HSE06 unless a key names another functional. The film is modelled by 6 periodic cells, with no surface, which were chosen from 8 for a low energy, a wide gap and few dangling bonds. First the learned potential PET-MAD-S 1.6 quenched them from the melt at about 70 K/ps, with springs to keep hot anions from pairing. r²SCAN then aged each by keeping whichever of over 100 local disturbances lowered it, and r²SCAN+rVV10 relaxed it to zero stress. Plain r²SCAN then relaxed its atoms once more. Each site is a random Al atom of a cell. The film only relaxes about the defect, and isn't melted or annealed with it, so an impurity that was there during growth may be bonded otherwise. Our plane-wave PAW DFT code relaxed each charge at fixed volume and spin, first in r²SCAN (500 eV) from distorted starts and from the neighbouring charges' structures, and then in HSE06 (450 eV) from the best of those, at the k-point (¼, ¼, ¼), with Γ too for the band edges. Spin–orbit coupling and zero-point motion are left out. Charged cells have Kumagai and Oba's correction, and vertical levels that of Gake et al., both in our own code, with the film's dielectric constants from perturbation theory in r²SCAN, at Γ in one to three of its cells.", "known_error": "In our tests, mostly on vacancies, H and main-group guests in oxides and nitrides, a site's thermodynamic level in HSE06 moved by 0.05 eV in VASP at the same structures (root mean square), by 0.2 in a cell four times as large, and by 0.2 with 60% more starts, which moved a mean of six sites by 0.1. Most hardly moved, and a few by 1 eV or more. Those starts moved HSE06's vertical levels by 0.4 eV, and formation energies in both HSE06 and r²SCAN by 0.2, apart from two sites in Si₃N₄. Where we compared them, HSE06's gaps of such cells lay from about 1.5 eV under measured ones (SiO₂ and AlN) to about 1 over (Nb₂O₅), so whether a level near an edge is in a real film's gap isn't settled.", "check_against_measurements": "In HSE06, eleven vertical levels in amorphous oxides were 0.9 eV from measured absorption, photoemission and detrapping energies (root mean square), which misses our bar of 0.6, though an absorption also has the attraction that these leave out. The error in a change was 1.2 eV, against 2.1 for predicting none. HSE06's thermodynamic levels in two silicate glasses failed against redox potentials in melts: under 80% of pairs were in order, and changes were worse than predicting none. A melt compensates each charge and these cells don't, and the errors follow the defect's charge, by about 1 eV for each unit.", "warnings": ["Some of these results are doubtful; see the notes after them."], "definitions": "A level is the Fermi level at which two relaxed charges are equal in energy, whatever barrier lies between them. A vertical level keeps the atoms of its first charge, and has no attraction between electron and hole. Each method's edges are its own highest filled and lowest empty levels of the same cell with nothing added. They can be tail states, and they and the film's own traps can lie on the miscoordinated atoms that a fast quench leaves. U is the level at which a charge gains an electron less that at which it loses one. It is given only at sites where every carrier is on or beside the defect, and the spin on the As changes in both steps with no bond between anions made or broken, so its mean needn't be the difference of the mean levels. A carrier counts as spread if under about half of it lies in a sphere of 15 atoms' volume. So small a cell can't hold a shallow, hydrogen-like state. A state with no unpaired electron is spin-restricted. Each method has its own state of each charge, which is the lowest that it found, except that one with a spread carrier has to be 0.7 eV lower to count, and one with a carrier trapped elsewhere 0.5 eV. Charges that weren't tried can be lower, as the film itself can trap further carriers. A bond is any contact within 0.45 Å of the covalent radii's sum that no third atom bridges at over 80°. Formation energies have the Fermi level at the method's own valence edge, and exchange atoms with black As and fcc Al. They leave out what the glass itself gained, where undoing the defect shows a gain. If the As held all the change, its formal valence would be the charge plus 3. An atom's spin or share is that in its Voronoi cell.", "charges_tried": ["+2", "+1", "0", "−1"], "site": "6 of 6", "place_angstrom": [1.61, 6.89, 4.69], "bonds_of_the_Al_that_was_there_in_r2scan": "O at 1.78, O at 1.79, O at 1.88, O at 1.91, O at 1.92 Å", "the_host_cells_atoms_by_number_of_bonds_in_r2scan": {"Al": {"4": 16, "5": 12}, "O": {"2": 30, "3": 40}, "Si": {"4": 14}}, "structure_before_relaxing_made_from_the_r2scan_host": {"lattice_angstrom": [[10.756, -0.027, -0.294], [-0.025, 11.6, -0.233], [-0.302, -0.238, 11.063]], "positions_angstrom": {"Al1": [3.7, 5.44, 9.63], "Al2": [6.23, 11.25, 5.33], "Al3": [1.6, 9.46, 2.93], "Al4": [10.2, 5.68, 7.86], "Al5": [1.47, 8.46, 7.43], "Al6": [0.37, 2.88, 9.09], "Al7": [8.28, 5.24, 5.98], "Al8": [6.31, 8.05, 1.37], "Al9": [2.16, 4.86, 0.36], "Al10": [10.16, 1.67, 4.22], "Al11": [3.55, 9.55, 9.63], "Al12": [0.6, 6.33, 2.18], "Al13": [4.52, 2.44, 5.74], "Al14": [3.62, 1.54, 2.77], "Al15": [4.08, 5.71, 5.46], "Al16": [8.96, 6.62, -0.29], "Al17": [0.92, 7.25, 9.82], "Al18": [8.89, 1.44, 1.36], "Al19": [6.4, 11.24, 2.11], "Al20": [2.3, 0.08, 4.79], "Al21": [10.54, 3.34, 0.12], "Al22": [7.59, 9.15, 4.2], "Al23": [10.59, 11.25, 8.12], "Al24": [3.98, 10.25, 1.8], "Al25": [8.38, 6.52, 2.61], "Al26": [1.57, 1.5, 6.78], "Al27": [7.94, 3.71, 8.82], "O28": [10.15, 5.16, 5.93], "O29": [2.06, 5.95, 10.19], "O30": [6.15, 1.55, 5.4], "O31": [7.86, 4.78, 10.47], "O32": [4.34, 1.95, 10.14], "O33": [0.55, 1.34, 8.21], "O34": [8.7, 1.38, 5.02], "O35": [0.85, 1.13, 5.23], "O36": [7.33, 5.46, 1.78], "O37": [0.73, 4.38, 8.18], "O38": [0.91, 10.24, 4.43], "O39": [10.05, 0.82, 2.66], "O40": [5.68, 9.67, 1.6], "O41": [4.01, 2.84, 1.74], "O42": [4.5, 1.97, 7.45], "O43": [2.85, 10.75, 3.15], "O44": [10.93, 9.98, 6.81], "O45": [7.53, 3.79, 5.47], "O46": [6.48, 8.93, 5.52], "O47": [2.91, 9.05, 6.61], "O48": [7.57, 0.45, 1.4], "O49": [0.72, 5.58, 3.87], "O50": [8.55, 4.98, 7.77], "O51": [9.98, 6.33, 9.64], "O52": [4.97, 8.73, 10.13], "O53": [4.62, 10.82, 5.7], "O54": [7.49, 8.03, 2.77], "O55": [8.89, 5.62, 3.96], "O56": [4.78, 0.3, 2.25], "O57": [3.07, 10.34, 0.15], "O58": [0.81, 10.67, 1.45], "O59": [1.17, 3.09, 10.63], "O60": [0.91, 8.56, 0.13], "O61": [3.37, 6.75, 4.04], "O62": [2.13, 3.08, 6.52], "O63": [3.39, 4.72, 8.12], "O64": [10.51, 1.47, 0.44], "O65": [7.72, 6.84, 6.01], "O66": [2.46, 0.01, 6.62], "O67": [9.64, 6.78, 1.37], "O68": [3.65, 4.31, 11.01], "O69": [7.4, 7.72, -0.21], "O70": [4.5, 4.09, 5.25], "O71": [9.25, 9.3, 4.67], "O72": [5.19, 6.23, 9.57], "O73": [7.98, 2.1, 7.43], "O74": [9.51, 3.05, 9.51], "O75": [3.52, 1.48, 4.55], "O76": [1.89, 1.41, 2.39], "O77": [8.84, 3.21, 1.08], "O78": [2.42, 6.11, 1.73], "O79": [3.88, 10.71, 8.41], "O80": [5.09, 6.79, 6.32], "O81": [6.61, 7.99, 8.13], "O82": [2.16, 8.56, 9.12], "O83": [0.73, 8.02, 5.75], "O84": [0.52, 7.11, 8.06], "O85": [2.28, 5.75, 6.07], "O86": [10.27, 3.33, 3.86], "O87": [9.01, 0.02, 8.82], "O88": [6.41, 0.77, 9.01], "O89": [6.9, 10.75, 3.74], "O90": [5.02, 6.96, 1.79], "O91": [0.49, 4.81, 1.18], "O92": [7.39, 11.21, 6.59], "O93": [6.25, 3.36, 8.94], "O94": [0.96, 7.85, 3.17], "O95": [6.31, 3.35, 0.64], "O96": [0.62, 10.74, 9.84], "O97": [3.12, 8.65, 2.15], "Si98": [3.58, 10.49, 6.85], "Si99": [-0.05, 9.46, 5.51], "Si100": [6.43, 7.64, 6.51], "Si101": [3.56, 7.09, 2.4], "Si102": [1.43, 10.06, -0.04], "Si103": [7.59, 4.28, 0.76], "Si104": [5.33, 2.02, 8.82], "Si105": [2.13, 4.52, 7.2], "Si106": [0.58, 0.71, 1.92], "Si107": [10.25, 4.82, 4.34], "Si108": [7.6, 2.24, 5.79], "Si109": [7.7, 0.53, 8.07], "Si110": [5.96, 7.61, 9.55], "Si111": [4.73, 3.16, 0.37], "As112": [1.61, 6.89, 4.69]}}, "gap_in_hse06_ev": 5.57, "gap_in_r2scan_ev": 4.43, "levels": [{"charges": "+2/+1", "above_valence_edge_in_hse06_ev": 2.06, "below_conduction_edge_in_hse06_ev": 3.51, "above_valence_edge_in_r2scan_ev": 1.02}, {"charges": "+1/0", "above_valence_edge_in_hse06_ev": 0.72, "below_conduction_edge_in_hse06_ev": 4.85, "above_valence_edge_in_r2scan_ev": -0.09}, {"charges": "0/−1", "above_valence_edge_in_hse06_ev": 4.33, "below_conduction_edge_in_hse06_ev": 1.24, "above_valence_edge_in_r2scan_ev": 3.43}, {"charges": "+2/0", "above_valence_edge_in_hse06_ev": 1.39, "below_conduction_edge_in_hse06_ev": 4.18, "above_valence_edge_in_r2scan_ev": 0.47}], "vertical_levels": [{"from_charge": "+2", "to_charge": "+1", "above_valence_edge_in_hse06_ev": 4.56, "below_conduction_edge_in_hse06_ev": 1.01}, {"from_charge": "+1", "to_charge": "+2", "above_valence_edge_in_hse06_ev": -0.93, "below_conduction_edge_in_hse06_ev": 6.5, "notes_on_hse06": ["Here it lies within the valence band."]}, {"from_charge": "+1", "to_charge": "0", "above_valence_edge_in_hse06_ev": 2.62, "below_conduction_edge_in_hse06_ev": 2.94}, {"from_charge": "−1", "to_charge": "0", "above_valence_edge_in_hse06_ev": 1.83, "below_conduction_edge_in_hse06_ev": 3.74}], "u_by_charge_in_hse06_ev": {"+1": -1.35, "0": 3.62}, "states_in_hse06": [{"charge": "+2", "unpaired_electrons": 0, "lowest_of_the_charges_tried_at_fermi_levels": "below 1.39 eV", "formation_energy_in_r2scan_ev": 5.09, "correction_included_in_hse06_ev": 1.19, "bonds_of_the_added_As": "O at 1.71, O at 1.75, O at 1.78, O at 1.78, O at 1.83 Å", "unpaired_electrons_tried_in_either_method": [0], "starts": {"HSE06": 1, "r²SCAN": 13}, "largest_force_ev_per_angstrom": 0.018, "relaxed_positions_of_atoms_that_moved_over_0.15_angstrom": {"Al1": [3.54, 5.49, 9.51], "Al4": [10.11, 5.74, 8.16], "Al7": [8.06, 5.2, 5.92], "Al10": [10.39, 1.58, 4.22], "Al13": [4.84, 2.45, 5.78], "Al14": [3.71, 1.68, 2.72], "Al15": [4.1, 5.49, 6.39], "Al16": [8.88, 6.63, -0.15], "Al20": [2.83, 0.21, 4.92], "Al22": [7.48, 9.02, 4.3], "Al25": [8.37, 6.44, 2.81], "O28": [10.83, 4.94, 5.9], "O30": [6.37, 1.46, 5.38], "O34": [9.05, 1.23, 5.21], "O35": [1.17, 1.11, 5.11], "O36": [7.45, 5.26, 2.0], "O37": [0.59, 4.44, 8.4], "O38": [0.58, 10.13, 4.32], "O41": [4.04, 2.98, 1.68], "O42": [4.64, 1.87, 7.43], "O45": [7.84, 3.6, 5.4], "O46": [6.36, 8.98, 5.66], "O51": [9.9, 6.46, 9.77], "O53": [4.47, 10.93, 5.55], "O54": [7.4, 7.91, 2.88], "O55": [9.06, 5.64, 4.27], "O61": [3.29, 7.03, 3.93], "O62": [1.96, 3.16, 6.63], "O63": [3.06, 5.07, 7.86], "O65": [7.29, 6.69, 5.89], "O66": [2.51, 0.07, 6.76], "O67": [9.59, 6.77, 1.51], "O68": [3.57, 4.31, 10.84], "O69": [7.32, 7.63, -0.11], "O70": [4.86, 4.16, 5.68], "O71": [9.11, 8.93, 4.87], "O72": [5.1, 6.18, 9.46], "O75": [3.78, 1.69, 4.51], "O79": [4.1, 10.55, 8.34], "O80": [4.81, 7.01, 6.64], "O83": [0.77, 7.87, 5.68], "O85": [2.32, 5.83, 5.84], "O88": [6.5, 0.84, 9.16], "O92": [7.28, 11.17, 6.72], "O97": [3.0, 8.76, 2.02], "Si99": [-0.17, 9.35, 5.48], "Si100": [6.26, 7.67, 6.63], "Si101": [3.47, 7.22, 2.26], "Si105": [1.58, 4.66, 7.03], "Si107": [10.4, 4.7, 4.38], "Si108": [7.85, 2.07, 5.82], "As112": [1.7, 6.9, 4.56]}}, {"charge": "+1", "unpaired_electrons": 1, "carriers": "on or beside the defect", "formation_energy_in_r2scan_ev": 6.12, "correction_included_in_hse06_ev": 0.36, "bonds_of_the_added_As": "O at 1.79, O at 1.81, O at 1.90, O at 2.04, O at 2.10 Å", "atoms_with_most_spin": [{"atom": "As112", "spin": 0.34}, {"atom": "O61", "spin": 0.22, "from_the_added_atom_angstrom": 2.1, "bonds": "Si at 1.68, Al at 1.89, As at 2.10 Å"}, {"atom": "O83", "spin": 0.15, "from_the_added_atom_angstrom": 1.8, "bonds": "Si at 1.70, As at 1.81, Al at 2.04 Å"}, {"atom": "O94", "spin": 0.11, "from_the_added_atom_angstrom": 1.9, "bonds": "Al at 1.80, Al at 1.89, As at 1.90 Å"}], "unpaired_electrons_tried_in_either_method": [1], "starts": {"HSE06": 1, "r²SCAN": 16}, "largest_force_ev_per_angstrom": 0.043, "relaxed_positions_of_atoms_that_moved_over_0.15_angstrom": {"O47": [2.76, 9.03, 6.56], "O49": [0.78, 5.7, 3.96], "O61": [3.53, 6.6, 3.92], "O83": [0.47, 7.95, 5.77], "O86": [10.41, 3.41, 3.93], "O90": [5.02, 7.01, 1.61], "As112": [1.65, 7.08, 4.7]}}, {"charge": "0", "unpaired_electrons": 0, "carriers": "on or beside the defect", "lowest_of_the_charges_tried_at_fermi_levels": "above 1.39 eV and below 4.33 eV", "formation_energy_in_r2scan_ev": 6.03, "bonds_of_the_added_As": "O at 1.82, O at 1.84, O at 1.94 Å", "unpaired_electrons_tried_in_either_method": [0, 2], "starts": {"HSE06": 1, "r²SCAN": 20}, "largest_force_ev_per_angstrom": 0.038, "relaxed_positions_of_atoms_that_moved_over_0.15_angstrom": {"Al5": [1.35, 8.53, 7.48], "Al8": [6.32, 8.14, 1.18], "O47": [2.73, 9.04, 6.57], "O49": [0.75, 5.8, 3.94], "O61": [3.92, 6.41, 3.75], "O63": [3.39, 4.52, 8.26], "O70": [4.6, 4.02, 5.36], "O71": [9.16, 9.5, 4.58], "O83": [0.39, 8.0, 5.76], "O85": [2.4, 5.62, 6.11], "O86": [10.46, 3.43, 3.97], "O90": [4.97, 7.07, 1.36], "O94": [0.77, 7.98, 3.07], "O97": [3.17, 8.64, 2.34], "Si99": [-0.17, 9.56, 5.5], "Si101": [3.69, 7.04, 2.3], "As112": [1.62, 7.26, 4.66]}}, {"charge": "−1", "unpaired_electrons": 1, "carriers": "on or beside the defect", "lowest_of_the_charges_tried_at_fermi_levels": "above 4.33 eV", "formation_energy_in_r2scan_ev": 9.46, "correction_included_in_hse06_ev": 0.13, "bonds_of_the_added_As": "O at 1.84, O at 1.92, Al at 2.58 Å", "atoms_with_most_spin": [{"atom": "As112", "spin": 0.53}, {"atom": "O94", "spin": 0.12, "from_the_added_atom_angstrom": 2.7, "bonds": "Al at 1.68, Al at 1.74 Å"}, {"atom": "O85", "spin": 0.11, "from_the_added_atom_angstrom": 2.4, "bonds": "Si at 1.60, Al at 1.84 Å"}], "other_minima": [{"uncorrected_energy_over_this_in_hse06_ev": 0.09, "unpaired_electrons": 1}], "unpaired_electrons_tried_in_either_method": [1], "starts": {"HSE06": 2, "r²SCAN": 14}, "largest_force_ev_per_angstrom": 0.022, "relaxed_positions_of_atoms_that_moved_over_0.15_angstrom": {"Al3": [1.75, 9.28, 3.17], "Al8": [6.35, 8.12, 1.22], "Al10": [10.23, 1.88, 4.2], "Al12": [0.59, 6.52, 2.12], "Al13": [4.48, 2.31, 5.82], "Al15": [4.19, 5.52, 5.38], "O34": [8.76, 1.51, 4.95], "O37": [0.79, 4.27, 8.1], "O39": [10.09, 1.02, 2.65], "O42": [4.63, 1.78, 7.5], "O47": [2.75, 9.03, 6.54], "O49": [0.82, 6.0, 3.96], "O55": [9.01, 5.67, 3.89], "O58": [0.7, 10.88, 1.26], "O60": [0.77, 8.66, -0.07], "O61": [3.92, 6.34, 3.81], "O62": [2.38, 2.85, 6.64], "O63": [3.43, 4.36, 8.42], "O70": [4.69, 3.91, 5.33], "O71": [9.13, 9.5, 4.65], "O83": [0.43, 8.05, 5.78], "O85": [2.54, 5.42, 6.19], "O86": [10.6, 3.54, 3.98], "O90": [5.04, 7.01, 1.4], "O94": [0.6, 8.18, 2.65], "O96": [0.79, 10.8, 9.73], "O97": [3.32, 8.58, 2.44], "Si99": [-0.18, 9.57, 5.53], "Si101": [3.76, 6.98, 2.35], "Si105": [2.32, 4.3, 7.31], "Si107": [10.42, 5.05, 4.38], "As112": [1.86, 7.34, 4.86]}}], "notes_on_the_results": {"warnings": ["HSE06 often shares a hole between two O in silica, as at five of our six sites of Al there, where spin resonance finds it on one."]}}